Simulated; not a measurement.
{"formula": "Li3Co4O8", "space_group": "R-3m", "property": "Bader charges", "method": {"name": "r²SCAN+U (U = 2.3 eV on Co), with Bader's analysis of the density", "program": "our DFT code", "known_error": "In our tests on over 100 crystals, our DFT code's and VASP's mean charges of an element differed by 0.01 e in the median, and by about 0.3 e at most, in perchlorates, where our DFT code's match a calculation with all the electrons."}, "notes": ["Sites are numbered by element in the order of the structure's list, and are given only where an element's atoms differ by 0.05 e or more.", "A Bader charge is not an oxidation state: in a salt it's usually smaller, and in an alloy it also counts how the atoms share the space.", "Our own script averages the atoms' charges, and gives any maximum of the density on a bond between two like atoms of a non-metal or metalloid to those atoms.", "The remaining notes are on the crystal's structure and ground state.", "In our tests on oxides, the gap in r²SCAN with a U missed measured ones by 0.5 eV on average, and was about as often too wide as too narrow.", "r²SCAN+U can choose the wrong magnetic order, or give one to a crystal that really has none."], "values": {"mean_charges_e": {"Li": 0.91, "Co": 1.53, "O": -1.11}, "charges_of_unlike_sites_e": {"Co1": 1.63, "Co2": 1.5, "O1": -1.19, "O2": -1.08}, "mean_basin_volumes_Å3": {"Li": 2.9, "Co": 7.0, "O": 11.5}}, "structure": {"cell": {"a": 5.602, "c": 14.161}, "sites": [["Li", "9d", 0.5, 0, 0.5], ["Co", "3a", 0, 0, 0], ["Co", "9e", 0.5, 0, 0], ["O", "6c", 0, 0, 0.2605], ["O", "18h", 0.1629, 0.8371, 0.0702]], "relaxed_in": "r²SCAN+U (U = 2.3 eV on Co)", "starting_structure": "a calculated one from the Alexandria database"}, "ground_state": {"method": "r²SCAN+U", "program": "our DFT code", "energy_above_hull_meV_per_atom": 18, "magnetic_order": "antiferromagnetic"}, "run_times": {"this_property": ["Our DFT code, r²SCAN+U single point with Bader charges (30 atoms, 200 k-points, spin-polarised): 26 s on 16 vCPUs (AMD EPYC)."]}}